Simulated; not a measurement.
{"formula": "Y2ZnO4", "space_group": "Fd-3m", "property": "band gap", "method": {"name": "HSE06, without phonons or spin–orbit coupling, but for the values that name the coupling", "program": "dft", "known_error": "In our tests on crystals other than halides to which it gave 4 to 6 eV, HSE06 missed 14 measured band gaps by 0.4 eV on average, nearly always too narrow, and 28 edges of absorption by as much, either way."}, "caution": "The crystal's structure or ground state is in some doubt; see the notes after the results.", "structure": {"origin_choice": 2, "cell": {"a": 9.265}, "sites": [["Y", "16c", 0, 0, 0], ["Zn", "8b", 0.375, 0.375, 0.375], ["O", "32e", 0.2448, 0.2448, 0.2448]], "relaxed_in": "r²SCAN", "starting_structure": "a calculated one from the Open Quantum Materials Database"}, "values": {"band_gap_eV": 4.25, "gap_type": "direct", "valence_top_at": "Γ", "conduction_bottom_at": "Γ", "least_direct_gap_eV": 4.25, "band_gap_with_spin_orbit_eV": 4.24}, "ground_state": {"method": "r²SCAN", "program": "dft", "energy_above_hull_meV_per_atom": 196, "band_gap_eV": 3.19, "magnetic_order": "none"}, "notes_on_the_results": {"notes": ["The gap with spin–orbit coupling is HSE06's, less the 0.01 eV that the coupling takes from the gap in r²SCAN on this structure.", "The remaining notes are on the crystal's structure and ground state.", "Another structure of this formula, one built by analogy with a form of Y₂HgO₄, in space group C2/m, lies 133 meV per atom below the crystal."]}, "run_times": {"this_property": ["HSE06 single point with band energies (14 atoms, 3×3×3 k-mesh, bands at 3 k-points): 12 s on 16 vCPUs (AMD EPYC).", "r²SCAN+SOC single point with band energies (14 atoms, 4×4×4 k-mesh, with a search for the band edges over many further k-points): 6 s on 16 vCPUs (AMD EPYC).", "Together these used 4.8 vCPU-minutes.", "Of these, the runs added for a study of the band edges with spin–orbit coupling (methods run: r²SCAN+SOC) used 96 vCPU-seconds.", "A calculation may also rest on runs that weren't added for it."]}}